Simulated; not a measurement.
{"formula": "Au5AlBi", "space_group": "P4/mmm", "property": "orbital make-up of the electronic states", "method": {"name": "r²SCAN, with Löwdin's projections of the states", "program": "our DFT code", "known_error": "In our tests on 61 crystals, our DFT code and VASP agreed within 0.05 eV on a centre and 1 point on a share nine times in ten, but another choice of orbitals often changes a share by 10 to 60% of itself, and typically moves a centre by 0.1 eV, or by 0.3 for an early metal's d and 0.7 for a metal's p."}, "notes": ["Our DFT code projects the states on free atoms' orbitals, made orthogonal by Löwdin's method, and our own script averages over energy, so counts and shares are approximate.", "A shell's centre is the mean energy of the middle 80% of its filled states, over all its element's atoms, and its marks are the means around their 10% and 90% points. Its count includes its share of the bonds, so a formally empty shell has one too.", "Energies are from the Fermi level, and states are counted down to −12 eV, or −17 for Al 3p, Bi 6s and Bi 6p. A shell may have gaps between its marks, so its centre is a mean and needn't be a level. Weight in a distant band can pull a mark far out, and the centre too.", "Densities of states are of both spins, and are converged to about 5%, except beside narrow peaks and in dips. Those at the Fermi level are averaged over about 0.1 eV, so beside a steep edge they take in its tail.", "The rest of the states lies in shells that aren't named, such as most elements' outer s, or in no orbital, as between the atoms. Most metals' empty p shells aren't projected on, so their neighbours' counts and shares take in part of that weight.", "These states are calculated without spin–orbit coupling, which would split Au 5d and Bi 6p."], "values": {"filled_shells": {"Au 5d": {"electrons_per_atom": 9.7, "centre_eV": -4.84, "lower_mark_eV": -6.7, "upper_mark_eV": -3.0}, "Al 3p": {"electrons_per_atom": 2.4, "centre_eV": -4.73, "lower_mark_eV": -8.0, "upper_mark_eV": -0.6}, "Bi 6s": {"electrons_per_atom": 1.9, "centre_eV": -11.05, "lower_mark_eV": -12.1, "upper_mark_eV": -4.2}, "Bi 6p": {"electrons_per_atom": 3.3, "centre_eV": -3.26, "lower_mark_eV": -6.5, "upper_mark_eV": -0.5}}, "states_at_the_fermi_level_per_eV_per_atom": 0.32, "mean_states_per_eV_per_atom_in_ranges_from_the_fermi_level": {"−1.5 to 0 eV": 0.36, "−0.3 to 0 eV": 0.31, "0 to 0.3 eV": 0.34, "0 to 1.5 eV": 0.34}, "shares_at_the_fermi_level_percent": {"Bi 6p": 27, "Au 5d": 20, "Al 3p": 17, "Bi 6s": 1, "the rest": 35}, "states_at_the_fermi_level_per_eV_per_atom_of_its_element": {"Au 5d": 0.091, "Al 3p": 0.39, "Bi 6s": 0.019, "Bi 6p": 0.6}}, "structure": {"cell": {"a": 4.061, "c": 8.505}, "sites": [["Au", "1a", 0, 0, 0], ["Au", "4i", 0, 0.5, 0.2345], ["Al", "1c", 0.5, 0.5, 0], ["Bi", "1b", 0, 0, 0.5]], "relaxed_in": "r²SCAN", "starting_structure": "a calculated one from the Alexandria database"}, "ground_state": {"method": "r²SCAN", "program": "our DFT code", "energy_above_hull_meV_per_atom": 101, "magnetic_order": "none"}, "notes_on_the_results": {"notes": ["Within 1.5 eV of the Fermi level the density of states, per eV and atom and averaged over about 0.1 eV, is highest (0.46) at −0.80 eV. Within 1.5 eV of the Fermi level it is lowest (0.27) at the lower end of that range."]}, "run_times": {"this_property": ["Our DFT code, r²SCAN single point with density of states (7 atoms, 324 k-points, 2,048-point k-mesh for the density of states): 46 s on 4 vCPUs (Intel Xeon)."]}}